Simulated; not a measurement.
{"formula": "Zr3GeN2", "space_group": "P6_3/mmc", "property": "plasma frequency and Fermi velocity", "method": {"name": "r²SCAN", "program": "The DFT code and BoltzTraP2 26.3.1", "known_error": "In our tests on 28 metals, its plasma frequencies missed the measured ones by 13% in the median and were mostly too high, most of all in the magnets Fe and FeSn, at 1.7 and 2.6 times the measured."}, "notes": ["BoltzTraP2 interpolated the bands from 616 irreducible k-points. The sums over the Fermi surface are at 300 K, without spin–orbit coupling. The plasma frequency is Drude's, unscreened. All electrons are taken to have one mean free path λ, which isn't calculated. Correlations that make electrons heavier are left out."], "structure": {"cell": {"a": 3.233, "c": 19.228}, "sites": [["Zr", "2a", 0, 0, 0], ["Zr", "4f", "1/3", "2/3", 0.1373], ["Ge", "2b", 0, 0, 0.25], ["N", "4f", "1/3", "2/3", 0.5678]], "relaxed_in": "r²SCAN", "starting_structure": "a calculated one from the Open Quantum Materials Database"}, "values": {"plasma_frequency_eV": 4.12, "rms_fermi_velocity_1e5_m_per_s": 5.59, "resistivity_times_mean_free_path_1e-16_ohm_m2": 16.8, "lowest_plasma_frequency_eV": 3.91, "highest_plasma_frequency_eV": 4.22, "resistivity_times_mean_free_path_along_best_axis_1e-16_ohm_m2": 15.6, "resistivity_times_mean_free_path_along_worst_axis_1e-16_ohm_m2": 19.7}, "ground_state": {"method": "r²SCAN", "program": "dft", "energy_above_hull_meV_per_atom": 102, "magnetic_order": "none"}, "notes_on_the_results": {"notes": ["The plasma frequency is 4.22 eV in the ab plane and 3.91 along c, with a root mean square of 4.12. On their own k-mesh, these sums have 0.30 states per eV and atom at the Fermi level.", "The resistivity times λ is 15.6 × 10⁻¹⁶ Ω m² in the ab plane and 19.7 along c, with a harmonic mean of 16.8."]}, "run_times": {"this_property": ["r²SCAN single point with band energies (12 atoms, 288 k-points, bands at 48 k-points): 21 s on 4 vCPUs (AMD EPYC).", "r²SCAN single point with band energies, 6 runs (12 atoms, 288 k-points): from 10 s (bands at 132 k-points) to 20 s (bands at 616 k-points) on 16 vCPUs (AMD EPYC), summing to 84 s.", "BoltzTraP2, band interpolation and Boltzmann transport, 4 runs (12 atoms): from 6 s (8 bands, 48 irreducible k-points) to 9 s (9 bands, 132 irreducible k-points) on 4 vCPUs (AMD EPYC), summing to 28 s.", "Together these used 26 vCPU-minutes."]}}